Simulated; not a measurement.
{"formula": "Na2Bi(CO3)(PO4)", "space_group": "P2_1/m", "property": "refractive index and optical absorption", "method": {"name": "r²SCAN with spin–orbit coupling, by independent particles, with the shift that would give HSE06's gap without the coupling, and without excitons, local fields or phonons", "program": "dft", "known_error": "In our tests it missed 15 measured gaps of compounds of Tl, Pb or Bi by 0.4 eV on average, mostly too low, and eight refractive indices were 4% too high."}, "notes": ["Each transition is smeared by 0.1 eV, which limits how well an onset is placed.", "The remaining notes are on the crystal's structure and ground state.", "With spin–orbit coupling a gap in r²SCAN is usually too narrow, so it needn't be nearer the real one than the gap without."], "structure": {"cell": {"a": 5.303, "b": 6.898, "c": 9.351, "beta": 90.54}, "sites": [["Na", "4f", 0.2607, 0.012, 0.2087], ["Bi", "2e", 0.1958, 0.25, 0.6107], ["C", "2e", 0.2386, 0.25, 0.9035], ["P", "2e", 0.7375, 0.25, 0.3958], ["O", "2e", 0.0241, 0.25, 0.8314], ["O", "2e", 0.2484, 0.25, 0.0361], ["O", "2e", 0.4604, 0.25, 0.3536], ["O", "2e", 0.4392, 0.25, 0.8225], ["O", "2e", 0.7616, 0.25, 0.5636], ["O", "4f", 0.1187, 0.5712, 0.6608]], "relaxed_in": "r²SCAN", "starting_structure": "a calculated one from the Materials Project"}, "values": {"refractive_index_at_long_wavelengths": 1.72, "electronic_permittivity": 2.97, "refractive_index_at_589_nm": 1.76, "refractive_index_at_589_nm_by_polarisation": {"along b": 1.74, "at 34° from a": 1.74, "at 35° from c": 1.8}, "birefringence_at_long_wavelengths": 0.061, "birefringence_at_589_nm": 0.061, "abbe_number": 26, "onset_of_direct_absorption_at_1_per_μm_eV": 4.44, "onset_above_band_gap_eV": 0.06, "onset_of_direct_absorption_at_10_per_μm_eV": 4.55, "direct_absorption_at_589_nm_per_μm": 0, "efficiency_of_an_ideal_solar_cell_0.5_μm_thick_by_direct_absorption_percent": 0.0}, "ground_state": {"method": "r²SCAN", "program": "dft", "energy_above_hull_meV_per_atom": 12, "magnetic_order": "none"}, "notes_on_the_results": {"notes": ["Every transition is moved up by 0.80 eV, which without the coupling would make the least direct gap 5.22 eV, as in HSE06. The coupling narrows r²SCAN's least direct gap by 0.77 eV, to 3.64 eV, which the shift makes 4.44 eV. It narrows r²SCAN's band gap by 0.66 eV, and the same change turns the 5.04 eV in HSE06 into 4.39 eV.", "Some polarisation reaches 1 per μm at 4.44 eV, and at 4.54 eV all of them do, a spread of 0.10 eV. The first polarisation lies along b and the last at 16° from c, 90° apart.", "Up to 11 eV, the mean ε₂, smoothed by 0.1 eV, has peaks of 2.0 at 5.0 eV, 2.4 at 7.2 eV and 3.1 at 9.1 eV.", "Without the coupling, by the same functional and shift, absorption would reach 1 per μm at 5.22 eV, which is 0.18 eV above its band gap of 5.04 eV; the spread between polarisations would be 0.18 eV; the index at 589 nm would be 1.73; the Abbe number would be 33.8; a film's efficiency would be 0.0%.", "The remaining notes are on the crystal's structure and ground state.", "Without spin–orbit coupling, a wide gap in r²SCAN of an oxide of Bi is typically within about 10% of the measured edge of absorption."]}, "run_times": {"this_property": ["r²SCAN single point (24 atoms, 36 k-points): 7 s on 4 vCPUs (AMD EPYC).", "HSE06 single point with band energies (24 atoms, 18 k-points, bands at 6 k-points): 27 s on 16 vCPUs (Intel Xeon).", "r²SCAN+SOC single point with band energies (24 atoms, 36 k-points, with a search for the band edges over many further k-points): 19 s on 16 vCPUs (Intel Xeon).", "r²SCAN+SOC single point with independent-particle optics (24 atoms, 96 k-points, 768-point k-mesh for the optics, 314 bands): 8.9 min on 16 vCPUs (AMD EPYC).", "r²SCAN single point with independent-particle optics (24 atoms, 96 k-points, 768-point k-mesh for the optics, 157 bands): 66 s on 16 vCPUs (AMD EPYC).", "r²SCAN single point with independent-particle optics (24 atoms, 48 k-points, 24-point k-mesh for the optics, 157 bands, k·p interpolation between the k-points): 39 s on 4 vCPUs (AMD EPYC).", "Together these used 2.9 vCPU-hours."]}}